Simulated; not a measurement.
{"formula": "Ta2Mn3Co", "space_group": "R-3m", "property": "Bader charges", "method": {"name": "r²SCAN, with Bader's analysis of the density", "program": "our DFT code", "known_error": "In our tests on over 100 crystals, our DFT code's and VASP's mean charges of an element differed by 0.01 e in the median, and by about 0.3 e at most, in perchlorates, where our DFT code's match a calculation with all the electrons."}, "notes": ["A Bader charge is not an oxidation state: in a salt it's usually smaller, and in an alloy it also counts how the atoms share the space.", "Our own script averages the atoms' charges, and gives any maximum of the density on a bond between two like atoms of a non-metal or metalloid to those atoms.", "Electrons between the atoms, as in an electride, count as an atom's unless the density has a maximum there.", "The values leave out spin–orbit coupling.", "The remaining notes are on the crystal's structure and ground state.", "r²SCAN puts the magnetic metals Cr, Fe and Co too low in energy beside many of their compounds, so one that has been made can seem unstable, most of all where that element is among its competing phases.", "r²SCAN can give a metal moments that are too large, or that the real one lacks, and can choose the wrong order."], "values": {"mean_charges_e": {"Ta": 0.76, "Mn": -0.24, "Co": -0.82}, "mean_basin_volumes_Å3": {"Ta": 15.7, "Mn": 12.5, "Co": 13.5}}, "structure": {"cell": {"a": 4.947, "c": 11.661}, "sites": [["Ta", "6c", 0, 0, 0.374], ["Mn", "9d", 0.5, 0, 0.5], ["Co", "3a", 0, 0, 0]], "relaxed_in": "r²SCAN", "starting_structure": "a calculated one from the Alexandria database"}, "ground_state": {"method": "r²SCAN", "program": "our DFT code", "energy_above_hull_meV_per_atom": 64, "magnetic_order": "ferromagnetic"}, "run_times": {"this_property": ["Our DFT code, r²SCAN single point with Bader charges (6 atoms, 10×10×10 k-mesh, spin-polarised): 55 s on 4 vCPUs (AMD EPYC)."]}}